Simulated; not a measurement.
{"formula": "TaTe4", "space_group": "P4/mcc", "property": "vacancy", "of": {"defect": "Te vacancy", "charge": 0}, "method": {"name": "r²SCAN+rVV10 supercell, relaxed in a fixed cell", "program": "dft", "known_error": "In 25 pure metals the vacancy's energy was 0.3 eV from the measured one on average and up to 1.1 eV off; no alloy or metallic compound was checked, and of magnetic compounds only two oxides, whose O vacancies were 0.3 and 0.9 eV too high."}, "notes": ["The values leave out spin–orbit coupling.", "The remaining notes are on the crystal's structure and ground state.", "A real form can lie above another if it is made at high pressure or temperature. DFT can also misrank two forms, as r²SCAN puts rutile above anatase, and hcp Co above bcc."], "values": {"formation_energy_with_its_atom_put_in_its_element_eV": null, "element_as": null, "change_of_net_moment_muB": null}, "structure": {"cell": {"a": 6.551, "c": 6.859}, "sites": [["Ta", "2a", 0, 0, 0.25], ["Te", "8m", 0.1419, 0.3243, 0]], "relaxed_in": "r²SCAN+rVV10", "starting_structure": "a calculated one from the Materials Project"}, "ground_state": {"method": "r²SCAN+rVV10", "program": "dft", "energy_above_hull_meV_per_atom": 17, "magnetic_order": "none"}, "notes_on_the_results": {"notes": ["Its energy isn't settled. The crystal itself has a lower form, into which the defect lets it relax. With the atom put back, the supercell of 60 atoms relaxes to 17 meV per atom under the crystal, or 1.03 eV in all. There Ta has moved furthest, by 0.31 Å, and to within 0.1 Å the space group is P4/ncc. In a supercell of 60 atoms that repeats every 9.3 Å, the calculation gave 0.61 eV for the vacancy, against trigonal Te (space group P3_121). The vacancy is set against the supercell relaxed without it, which lies 1.03 eV under the undistorted crystal. A lone vacancy's energy in this crystal may be very different, so nothing here counts as a value. A learned potential (PET-OMat) gave DFT its first guess.", "The remaining notes are on the crystal's structure and ground state.", "The crystal lies 17 meV per atom above another structure of this formula, one from the Materials Project in space group P4/ncc."]}, "run_times": {"this_property": ["The learned potential PET-OMat, relaxations of a supercell with a vacancy (59 atoms, 1 defect position): 2.0 min on 16 vCPUs (AMD EPYC).", "r²SCAN+rVV10 relaxation in a fixed cell, 2 runs (59 atoms, 8 k-points): 5 s (7 steps) and 6 s (10 steps) on one H100 GPU.", "r²SCAN+rVV10 relaxation in a fixed cell, 2 runs (8 k-points): 68 s (59 atoms, 8 steps) and 3.4 min (60 atoms, 6 steps) on 16 vCPUs (AMD EPYC).", "r²SCAN+rVV10 single point, 9 runs: from 8 s (10 atoms, 600 k-points) to 5.4 min (60 atoms, 100 k-points) on 16 vCPUs (AMD EPYC), summing to 19 min.", "r²SCAN+rVV10 single point, 2 runs (59 atoms, 8 k-points, spin-polarised): 5 s each on one H100 GPU.", "r²SCAN+rVV10 single point (10 atoms, 48 k-points): 6 s on 4 vCPUs (AMD EPYC 9R45).", "Together these used 6.9 vCPU-hours and 22 s of an H100.", "Its runs, timed or not, include those on the perfect crystal, but not any shared ones behind its element's energy."]}}